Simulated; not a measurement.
{"formula": "Ti4IrAl", "space_group": "C2/m", "property": "orbital make-up of the electronic states", "method": {"name": "r²SCAN, with Löwdin's projections of the states", "program": "our DFT code", "known_error": "In our tests on 61 crystals, our DFT code and VASP agreed within 0.05 eV on a centre and 1 point on a share nine times in ten, but another choice of orbitals often changes a share by 10 to 60% of itself, and typically moves a centre by 0.1 eV, or by 0.3 for an early metal's d and 0.7 for a metal's p."}, "notes": ["Our DFT code projects the states on free atoms' orbitals, made orthogonal by Löwdin's method, and our own script averages over energy, so counts and shares are approximate.", "A shell's centre is the mean energy of the middle 80% of its filled states, over all its element's atoms, and its marks are the means around their 10% and 90% points. Its count includes its share of the bonds, so a formally empty shell has one too.", "Energies are from the Fermi level, and states are counted down to −12 eV, or −17 for Ti 3d and Al 3p. A shell may have gaps between its marks, so its centre is a mean and needn't be a level. Weight in a distant band can pull a mark far out, and the centre too.", "Densities of states are of both spins, and are converged to about 5%, except beside narrow peaks and in dips. Those at the Fermi level are averaged over about 0.1 eV, so beside a steep edge they take in its tail.", "The rest of the states lies in shells that aren't named, such as most elements' outer s, or in no orbital, as between the atoms. Most metals' empty p shells aren't projected on, so their neighbours' counts and shares take in part of that weight.", "These states are calculated without spin–orbit coupling, which would split Ir 5d."], "structure": {"cell": {"a": 10.36, "b": 3.101, "c": 6.211, "beta": 107.32}, "sites": [["Ti", "4i", 0.3341, 0, 0.6738], ["Ti", "4i", 0.3386, 0, 0.1608], ["Ir", "2a", 0, 0, 0], ["Al", "2c", 0, 0, 0.5]], "relaxed_in": "r²SCAN", "starting_structure": "a calculated one from the Alexandria database"}, "values": {"filled_shells": {"Ti 3d": {"electrons_per_atom": 2.9, "centre_eV": -1.61, "lower_mark_eV": -4.1, "upper_mark_eV": -0.4}, "Ir 5d": {"electrons_per_atom": 7.9, "centre_eV": -3.66, "lower_mark_eV": -4.7, "upper_mark_eV": -2.1}, "Al 3p": {"electrons_per_atom": 2.6, "centre_eV": -2.85, "lower_mark_eV": -5.7, "upper_mark_eV": -0.6}}, "states_at_the_fermi_level_per_eV_per_atom": 0.64, "mean_states_per_eV_per_atom_in_ranges_from_the_fermi_level": {"−1.5 to 0 eV": 1.0, "−0.3 to 0 eV": 0.59, "0 to 0.3 eV": 0.54, "0 to 1.5 eV": 1.22}, "shares_at_the_fermi_level_percent": {"Ti 3d": 70, "Ir 5d": 10, "Al 3p": 7, "the rest": 13}, "states_at_the_fermi_level_per_eV_per_atom_of_its_element": {"Ti 3d": 0.68, "Ir 5d": 0.39, "Al 3p": 0.26}}, "ground_state": {"method": "r²SCAN", "program": "our DFT code", "energy_above_hull_meV_per_atom": 59, "magnetic_order": "none"}, "notes_on_the_results": {"notes": ["Within 1.5 eV of the Fermi level the density of states, per eV and atom and averaged over about 0.1 eV, is highest (1.80) at −0.80 eV. It stays above half of that from −1.23 to −0.53 eV. Within 1.5 eV of the Fermi level it is lowest (0.47) at +0.25 eV."]}, "run_times": {"this_property": ["Our DFT code, r²SCAN single point with density of states (6 atoms, 864 k-points, 5,324-point k-mesh for the density of states): 29 s on 16 vCPUs (AMD EPYC)."]}}